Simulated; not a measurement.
{"formula": "CuMn2O5", "space_group": "C2/c", "property": "a calculation that gave no result", "of": {"calculation": "magnetocrystalline anisotropy", "settings": {"functional": "r2SCAN", "self-consistent": false}}, "method": {"name": "magnetocrystalline anisotropy, for the crystal as relaxed in r²SCAN+U (U = 3 eV on Cu and 1.7 eV on Mn)", "program": "dft"}, "notes": ["The remaining notes are on the crystal's structure and ground state.", "In our tests on ten oxides and oxychlorides of divalent Cu, the gap in r²SCAN with a U missed measured ones by 0.4 eV on average, and was from 1.0 too narrow to 0.4 too wide.", "r²SCAN+U can choose the wrong magnetic order, or give one to a crystal that really has none.", "Where Cu is beyond divalent, the gap and the moments can be false: r²SCAN with a U gave both to LaCuO₃, whose films are paramagnetic metals (Wang et al., arXiv:2504.07369, 2025)."], "structure": {"cell": {"a": 10.372, "b": 4.804, "c": 6.82, "beta": 114.51}, "sites": [["Cu", "4a", 0, 0, 0], ["Mn", "8f", 0.1855, 0.4991, 0.3822], ["O", "4e", 0, 0.339, 0.25], ["O", "8f", 0.1345, 0.1621, 0.9398], ["O", "8f", 0.1979, 0.3176, 0.6338]], "relaxed_in": "r²SCAN+U (U = 3 eV on Cu and 1.7 eV on Mn)", "starting_structure": "a calculated one from the Open Quantum Materials Database"}, "ground_state": {"method": "r²SCAN+U", "program": "dft", "energy_above_hull_meV_per_atom": 82, "magnetic_order": "ferrimagnetic"}, "notes_on_the_results": {"notes": ["The anisotropy is not settled, since spin–orbit coupling cants the spins or mixes the levels too strongly for second variation to hold. Second variation gives K = 26.13 MJ/m³, which isn't given as a value. Spin–orbit coupling is added to the collinear state by second variation. In r²SCAN the spin moments within atomic spheres are Cu −0.57, Mn 2.43, O1 −0.06 μB. This calculation leaves out the U, so its moments and gap differ from the ground state's. The net spin moment gives μ₀M = 0.75 T. The magnetic atoms are taken to be those of Cu and Mn. Without spin–orbit coupling, and on a rough k-mesh, the gap is about 0.8 eV. The finest k-mesh has 800 points, with 93 empty bands and a smearing of 0.05 eV."]}, "run_times": {"this_calculation": ["r²SCAN single point with force-theorem magnetic anisotropy (16 atoms, 60 k-points, spin-polarised): 61 s on 4 vCPUs (AMD EPYC).", "r²SCAN single point with force-theorem magnetic anisotropy, 2 runs (16 atoms, 100 k-points, spin-polarised): 34 s and 73 s (800-point k-mesh for the non-self-consistent bands) on 16 vCPUs (AMD EPYC).", "pymatgen, Ewald sums of magnetic dipoles: 1 s on 4 vCPUs (AMD EPYC).", "Together these used 33 vCPU-minutes."]}}